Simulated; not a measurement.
{"step": "Si3H8* → SiH3SiH2SiH2* + H*", "face": "Mo₃Si(110)", "about": "Part of a network of reactions for the thermal atomic layer deposition of Mo3Si on itself. The slab was cut from the crystal at rev-vdW-DF2's lattice (a = 4.891 Å), and is 6.7 Å thick, with its lowest 44% of atoms held and Si outermost. In rev-vdW-DF2 it had the lowest surface energy of 15 endings of 5 low-index faces that aren't polar, each in its smallest cell, at chemical potentials midway between those of the film's equilibria with its two neighbouring solids. In rev-vdW-DF2's tests of this slab with Cl, CO and an adatom, a finer k-mesh than the energies' moved an energy of adsorption by up to 0.008 eV (0.5%), a wider cell (where the site was the same) by 0.005 eV (0.3%), and more held layers by 0.05 eV (3.1%), where the percentages are of those energies' mean size.", "method": "Plane-wave PAW DFT in our DFT code. rev-vdW-DF2 made the structures and vibrations, from starts that learned potentials proposed, and r²SCAN+rVV10, optB88-vdW and RPBE are single points on those structures. optB88-vdW is close kin to rev-vdW-DF2, so their agreement shows little, and RPBE has no dispersion, so it binds large fragments too weakly. A star marks what is adsorbed. Each fragment is alone in its cell on a clean face, where a film that grows is crowded and rough. Energies are electronic, with no zero-point energy unless they say so. The slab is Mo48Si24, with its lowest 32 atoms held, in a cell of 1.35 nm² by 25 Å, with a dipole correction. Its k-mesh is 2×2 shifted for structures and 3×3 shifted for energies, which are extrapolated from a Gaussian smearing of 0.2 eV. Each energy had a search for lower electronic states. rev-vdW-DF2's also tested for a magnet, and the other methods have spin only where it found one. Wavenumbers are with the slab held still, so by the reduced mass the stretch of a bond to one of its atoms is too low, by up to about half where that atom is much the lighter. Reactants and products are each at their lowest found, and apart, from runs that aren't among those timed here. For a metal complex that any cycle doses, a whole silane, H2, O2, O3 and N2O, that is only among the forms in which it lands from the gas. Free molecules and solids were relaxed in rev-vdW-DF2 too, in cells and meshes of their own, and each method has one cutoff for them and the slab. Atoms count as bonded within 1.22 times the sum of their covalent radii plus 0.1 Å, and hollows of different stacking aren't told apart.", "search": "The learned potential PET-MAD began 18 scans and 40 guesses with the bonds half made, and refined the lowest, which it also tried at 24 other places. Another learned potential climbed from 32 copies of the lowest tops. DFT tried 3 of the lowest paths, and a lower one may exist. Moves between sites and conformers are taken to be faster than the step. One calculator jumped between all these structures, which is the likely cause of any warning on its trajectory's energy.", "known_errors": ["Against 15 barriers of small molecules on Ru, Rh, Ir and NiAl, derived from measurements (three are those of functionals that match molecular beams, one of them RPBE), the mean absolute error was 0.41 eV (46% of the mean size) in rev-vdW-DF2, 0.50 (55%) in r²SCAN+rVV10, 0.35 (39%) in optB88-vdW and 0.16 (18%) in RPBE. On average rev-vdW-DF2 put the 7 from the gas 0.56 eV (77%) too low, the 5 splittings on the surface 0.29 eV (31%) too low and the 3 recombinations 0.28 eV (22%) too high. In rev-vdW-DF2, 29 differences between them of over 0.2 eV (0.87 on average) were 58% off, and 86% had the right sign. So rev-vdW-DF2 missed our pass mark (0.2 eV and 25%, with differences under 50% off and 85% right in sign). RPBE met it. Trends between faces are barely tested. No measured case had a halogen, a precursor or a large ligand, or was on Mo or a silicide.", "A random 162 steps were searched again on PET-MAD alone, about three times as hard and from another seed. In rev-vdW-DF2 its top was over 0.1 eV lower (about 14% of a typical barrier) in 24, and that much higher in 11. Only 10 of the lower ones were converged saddles that lead to the products, and those were at most 0.5 eV lower.", "As a test of the program alone, VASP made r²SCAN+rVV10 single points on the same structures for 1099 steps of smaller fragments without spin. Its barriers differed from our DFT code's by a mean 0.004 eV (0.6% of their mean size), and by at most 0.03."], "outcome": "The top is a saddle that was converged on DFT's forces, with a negative curvature along its mode. DFT relaxations from its two sides gave the structures before and after it. Those could stop at 0.05 eV/Å, so either may be a shelf and no true minimum.", "top_above_the_reactants_eV": {"rev-vdW-DF2": 0.17, "r²SCAN+rVV10": 0.2, "optB88-vdW": 0.17, "RPBE": 0.17, "range": "0.03 eV, 17% of their mean size (0.03 eV without RPBE)"}, "top_above_the_free_molecule_eV": {"rev-vdW-DF2": -1.99, "r²SCAN+rVV10": -2.06, "optB88-vdW": -1.79, "RPBE": -0.78, "range": "1.28 eV, 77% of their mean size (0.27 eV without RPBE)", "signs": "agree"}, "reaction_energy_eV": {"rev-vdW-DF2": -0.06, "r²SCAN+rVV10": -0.14, "optB88-vdW": 0.04, "RPBE": -0.05, "range": "0.18 eV, of values near zero (0.18 eV without RPBE)", "signs": "differ"}, "rates": {"about": "By transition-state theory, at kT/h over the highest in free energy of the top and the two sides, with no tunnelling, diffusion or count of equivalent paths. Where two fragments meet, a constant is per site, and is to be multiplied by both coverages. The adsorbate's atoms vibrate harmonically on a rigid slab, with imaginary modes and those under 50 cm⁻¹ raised to that, which understates the entropy of what is loosely bound.", "°C": [200, 300, 400], "forward": {"rev-vdW-DF2_zero_point_change_to_the_top_eV": -0.06, "rev-vdW-DF2_prefactor_over_the_top_at_300_°C_per_s": "1.4e+13", "log10_rate_constant_per_s": {"rev-vdW-DF2": [11.9, 12.2, 12.4], "r²SCAN+rVV10": [11.6, 12.0, 12.2], "optB88-vdW": [12.0, 12.2, 12.4], "RPBE": [11.9, 12.2, 12.4], "range": [0.4, 0.2, 0.2], "range_without_RPBE": [0.4, 0.2, 0.2]}}, "backward": {"rev-vdW-DF2_zero_point_change_to_the_top_eV": -0.06, "rev-vdW-DF2_prefactor_over_the_top_at_300_°C_per_s": "1.2e+13", "log10_rate_constant_per_s": {"rev-vdW-DF2": [11.1, 11.5, 11.8], "r²SCAN+rVV10": [10.0, 10.6, 11.0], "optB88-vdW": [12.3, 12.5, 12.6], "RPBE": [11.2, 11.6, 11.9], "range": [2.3, 1.9, 1.6], "range_without_RPBE": [2.3, 1.9, 1.6]}}, "from_the_gas": {"about": "Of an ideal gas that is trapped at every collision, and then either leaves or takes this step, on 15 sites a nm².", "collisions_per_site_and_s_at_10_Pa": [8400.0, 7600.0, 7000.0], "log10_chance_per_collision": {"rev-vdW-DF2": [0.0, 0.0, 0.0], "r²SCAN+rVV10": [0.0, 0.0, 0.0], "optB88-vdW": [0.0, 0.0, 0.0], "RPBE": [0.0, 0.0, -0.2], "range": [0.0, 0.0, 0.2], "range_without_RPBE": [0.0, 0.0, 0.0]}}}, "in_rev-vdW-DF2": {"apart": {"Si3H8*": "Si to 1 Mo; H to 1 Mo (×3); Si to 2 Mo and 2 Si", "H*": "H to 3 Mo", "SiH3SiH2SiH2*": "Si to 2 Mo and 1 Si; H to 1 Mo (×2); Si to 2 Mo and 2 Si"}, "along_the_path": {"before": {"eV_against_the_top_on_the_structures_mesh": -0.17, "parting_Si8–H11_Å": 1.72, "bonded": "Si to 1 Mo; H to 1 Mo (×3); Si to 2 Mo and 2 Si"}, "top": {"eV_against_the_top_on_the_structures_mesh": 0.0, "parting_Si8–H11_Å": 2.36, "bonded": "Si to 1 Mo; H to 1 Mo (×3); Si to 2 Mo and 2 Si"}, "after": {"eV_against_the_top_on_the_structures_mesh": -0.01, "parting_Si8–H11_Å": 2.63, "bonded": "Si to 1 Mo; H to 1 Mo (×2); Si to 2 Mo and 2 Si; H to 1 Mo and 1 Si"}}, "at_the_top": {"bonds_to_the_slab_Å": {"Si1–Mo(s)": [2.83], "H2–Mo(s)": [1.82], "Si8–Mo(s)": [2.55, 2.75], "Si8–Si(s)": [2.76, 2.77], "H10–Mo(s)": [1.87], "H11–Mo(s)": [1.8]}, "own_bonds_Å": {"Si1–H2": 1.64, "Si1–H3": 1.5, "Si1–H4": 1.5, "Si1–Si5": 2.36, "Si5–H6": 1.5, "Si5–H7": 1.5, "Si5–Si8": 2.38, "Si8–H9": 1.51, "Si8–H10": 1.67}, "bader_charge_e": -0.58, "bader_charges_e": {"Si1": 1.71, "Si5": 1.29, "Si8": 1.04}, "work_function_eV": {"clean": 4.7, "with_it": 4.66}, "d_band_centre_of_the_bonded_atoms_when_clean_eV": -0.28, "largest_move_of_a_slab_atom_Å": 0.18, "wavenumbers_cm-1": "440i 66 74 83 127 170 208 258 353 383 418 428 460 518 527 542 605 635 671 697 723 878 890 1184 1268 1369 1546 1619 2023 2059 2088 2103 2123", "structure_Å": "Si1 0.00 0.00 2.26; H2 0.43 1.28 1.33; H3 -0.64 0.93 3.25; H4 -1.02 -1.05 1.93; Si5 1.97 -0.93 3.16; H6 2.23 -0.38 4.53; H7 1.78 -2.41 3.29; Si8 3.80 -0.53 1.70; H9 4.98 -0.24 2.60; H10 3.29 1.03 1.39; H11 4.71 -2.64 1.14; Mo(s) 0.21 0.87 -0.43; Mo(s) 4.17 -1.90 -0.41; Mo(s) 3.39 1.09 -0.48; Si(s) 1.74 -1.12 -0.05; Si(s) 5.80 0.22 -0.05"}}, "doubts": ["Some of these results are doubtful; see the notes after them."], "notes_on_the_results": {"doubts": ["On PET-MAD the molecule broke as it landed in 9 of 48 tries, so it probably also has a faster way to split than this one."]}, "run_times": ["a search for a fragment's poses with the learned potential PET-MAD (83 atoms): 602 s on 16 vCPUs (AMD EPYC).", "a search for a step's saddles with the learned potential PET-MAD (83 atoms): 539 s on 16 vCPUs (AMD EPYC).", "rev-vdW-DF2 search for a saddle and its ends in our DFT code, with the learned potential PET-MAD choosing the steps (83 atoms): 467 s on 16 vCPUs (AMD EPYC).", "rev-vdW-DF2 relaxation of a slab in our DFT code (72 atoms): 31 s on 16 vCPUs (AMD EPYC).", "rev-vdW-DF2 single point on a slab in our DFT code, with a search for lower electronic states, 3 runs (72 to 83 atoms): 15 to 342 s each on 16 vCPUs (AMD EPYC).", "r²SCAN+rVV10 single point on a slab in our DFT code, with a search for lower electronic states, 2 runs (72 to 83 atoms): 108 to 207 s each on 16 vCPUs (AMD EPYC).", "optB88-vdW single point on a slab in our DFT code, with a search for lower electronic states, 2 runs (72 to 83 atoms): 43 to 76 s each on 16 vCPUs (AMD EPYC).", "RPBE single point on a slab in our DFT code, with a search for lower electronic states, 2 runs (72 to 83 atoms): 35 to 45 s each on 16 vCPUs (AMD EPYC).", "searches for saddles and their ends with a learned potential, and not DFT (83 atoms): 10 s on one shared H100.", "rev-vdW-DF2 force constants of an adsorbate by finite differences in our DFT code, 2 runs (83 atoms): 543 to 645 s each on 16 vCPUs (AMD EPYC)."]}